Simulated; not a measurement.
{"capacitor": "A film of polar (Pca2₁) HfO₂ (001), 8 cation planes thick, at the polar bulk's lattice, between Ta-ended TaN(111) electrodes", "model": "It's a periodic stack at 0 K, which starts as one domain with abrupt, coherent interfaces, though the search may move their outermost anions. One slab of the electrode joins the film's top to the next image's bottom, which shorts the capacitor. The cell's area is 78.5 Å², each plane has 6 of the film's cations, and the electrodes are strained onto it. Unless a change is named, the film starts stoichiometric, with each face ending in half of a plane of O, one for each outermost cation. Polarisation is counted from the cubic fluorite's, with every O kept between its two planes of cations.", "method": "Plane-wave PAW DFT in VASP 6.6.1 at 520 eV, with 2 irreducible k-points, Gaussian smearing of 0.15 eV and no spin. For each face the learned potential PET-MAD proposed structures, from a basin-hopping search of the registry and the outermost atoms' places, at one orientation of the electrode. Where it found several low ones, they were ranked by three DFT steps each, in a film of 6 cation planes whose middle was held as in the bulk. The whole stack's atoms and its third cell vector were then relaxed in r²SCAN+rVV10, with PET-MAD proposing the steps. Every other method is a single point on that structure. A barrier is the distance from the Fermi level to the film's band edge, extrapolated to its outermost cations along the straight line of the electrostatic potential at its middle's atoms, whose slope is the field. In a polar (001) fluorite that line is fitted with a tail from each face, which falls to 31% a plane, so its field is the one that the middle would have without the faces' distortions. r²SCAN+rVV10's edges are those of a crystal that repeats the film's middle, on a Γ-centred mesh and without spin–orbit coupling. Each other method's edges are those, moved by its difference from r²SCAN+rVV10 in the bulk. r²SCAN+rVV10, PBEsol, LDA and RPBE, whose gaps are too small, are each self-consistent in the whole stack, as is TASK, whose gap is wider. The values with HSE06's edges keep r²SCAN+rVV10's potential and Fermi level in the stack. The polarisation is the Berry phase of the crystal that repeats the middle, and the displacement field adds the electrons' response to the film's field, by PBEsol's optical permittivity. A layer's offset is null where it lacks a fifth or more of the bulk's anions. A contact is a pair within 1.2 times the sum of its covalent radii, and isn't a bond where anions lie between two metals.", "known_errors": "These ideal interfaces miss our marks against measured ones, which are rough, oxidised and full of defects. Our 52 barriers with HSE06's edges are a mean of 0.6 eV (28%) off, counting three that we couldn't calculate as wholly wrong, and their changes between electrodes 0.47 eV (94%), with 71% of signs right. In GaN the Fermi level always came out too near the valence band, by up to 1.2 eV. In our own tests, HSE06 in the whole stack differed from its edges alone by a mean of 0.15 eV, and by up to 0.7 (25%). An electrode twice as thick moved two stacks' barriers by up to 0.07 eV (3%), and Quantum ESPRESSO matched VASP's PBEsol barriers to a mean of 0.01 eV (under 1%). The barriers' changes on switching also miss our mark. Eight are a mean of 0.7 eV (130%) from measured ones, which is worse than guessing no change. SrRuO₃'s screening length on BaTiO₃ is 2.1 and 3.4 times two measured ones. An electrode twice as thick moved two stacks' changes by 0.05 eV (14 and 10%). Faces of nearly the same energy can have very different barriers, and the search can miss a lower one. Between HfO₂, Hf₀.₅Zr₀.₅O₂ and ZrO₂ on one electrode, beyond the usual shift between those films, 30% of the barriers differed by over 0.25 eV (14% of their mean), and the worst by 2.5 eV, which can reverse the change on switching. So such a difference may come from the face that was found, and not from the film or electrode.", "numerical_checks": "The relaxation took 8 DFT points, and left a largest force of 0.020 eV/Å. With the faces' tails fitted, r²SCAN+rVV10's voltage across the film, as the top's barrier less the bottom's, is 0.85 V, where a plain line gives 0.67. A single point with spin ended with moments of up to 0.15 µB, on Hf, and an energy 0.011 eV a cell lower. A finer k-mesh moves PBEsol's barriers by up to 0.009 eV (0.2% of its gap), and the voltage across the film from 0.790 to 0.799 V (by 1%). Spin moves r²SCAN+rVV10's barriers by up to 0.004 eV (0.1% of its gap), and the voltage across the film from 0.850 to 0.855 V (by 1%).", "doubts": ["Some of these results are doubtful; see the notes after them."], "the_film's_bulk": {"lattice": "stress-free", "atoms_in_its_cell": 12, "that_cell's_r²SCAN+rVV10_edges_A": [5.221, 5.012, 5.035], "angles_deg": [90.0, 90.0, 90.0], "gaps_eV": {"r²SCAN+rVV10": 4.95, "PBEsol": 4.36, "LDA": 4.28, "RPBE": 4.54, "TASK": 5.82, "HSE06": 6.12}, "the_polar_phase's_r²SCAN+rVV10_polarisation_across_the_film_uC_per_cm2": 54.8, "its_PBEsol_optical_permittivity": 5.0}, "the_electrodes": {"crystal": "rock-salt TaN", "face": "Ta-ended TaN(111)", "r²SCAN+rVV10_bulk_a_b_c_A": [4.387, 4.387, 4.387], "principal_strains_to_fit_the_film_percent": [-2.8, -3.1], "atomic_planes": 7, "atoms_in_its_first_plane": {"Ta": 10}}, "on_switching": {"about": "The downward state is the upward one inverted. Each polarity has its own lowest interfaces, so these include any change in their bonding or registry, which a real electrode may not follow. The effective screening length is ε₀ times the barrier's change over the displacement field's, and is negative where that bonding outweighs the imperfect screening.", "either_electrode": {"electron_barrier_with_the_polarisation_pointing_away_less_towards_it_eV": {"r²SCAN+rVV10": -0.85, "PBEsol": -0.79, "LDA": -0.79, "RPBE": -0.81, "TASK": -0.92, "the_methods_agree_in_sign": "yes", "PBEsol_on_a_finer_k-mesh": -0.8, "r²SCAN+rVV10_with_spin": -0.86}, "r²SCAN+rVV10_effective_screening_length_A": -0.06}}, "polarised_upwards": {"outcome": "It stays polar, with 111% of the bulk's polarisation across its middle.", "between_the_outermost_cation_planes_A": 17.54, "barriers_at_the_bottom_and_top_eV": {"HSE06's edges on r²SCAN+rVV10's line-up": {"for_electrons": [1.62, 2.47], "for_holes": [4.55, 3.7]}, "r²SCAN+rVV10": {"for_electrons": [1.2, 2.05], "for_holes": [3.8, 2.95]}, "PBEsol": {"for_electrons": [1.0, 1.79], "for_holes": [3.42, 2.63]}, "LDA": {"for_electrons": [0.94, 1.73], "for_holes": [3.39, 2.6]}, "RPBE": {"for_electrons": [1.1, 1.91], "for_holes": [3.5, 2.69]}, "TASK": {"for_electrons": [1.58, 2.5], "for_holes": [4.3, 3.38]}, "PBEsol_on_a_finer_k-mesh": {"for_electrons": [1.0, 1.8], "for_holes": [3.42, 2.62]}, "r²SCAN+rVV10_with_spin": {"for_electrons": [1.19, 2.05], "for_holes": [3.81, 2.95]}}, "upward_field_in_the_film_MV_per_cm": {"r²SCAN+rVV10": 4.8, "PBEsol": 4.5, "LDA": 4.5, "RPBE": 4.6, "TASK": 5.2}, "r²SCAN+rVV10_in_the_middle": {"upward_polarisation_of_its_structure_at_no_field_uC_per_cm2": 60.8, "upward_displacement_field_uC_per_cm2": 62.9, "strain_across_the_film_percent": -0.3}, "r²SCAN+rVV10_cation_planes_from_the_bottom": {"height_A": [0.0, 2.49, 5.01, 7.52, 10.04, 12.55, 15.04, 17.54], "cations'_offset_above_their_layer's_anions_A": [null, 0.3, 0.31, 0.31, 0.32, 0.32, 0.32, null], "that_offset_in_the_bulk_A": [0.29, 0.29, 0.29, 0.29, 0.29, 0.29, 0.29, 0.29], "states_at_the_Fermi_level_per_eV_and_cation": [0.19, 0.0094, 0.00056, 7e-05, 7.7e-05, 0.001, 0.015, 0.27], "cations'_mean_Bader_charge_e": [2.4, 2.65, 2.65, 2.65, 2.65, 2.65, 2.65, 2.13]}, "r²SCAN+rVV10_interfaces": {"bottom": {"outermost_cations_to_the_electrode's_first_plane_A": 2.87, "that_plane's_buckling_A": 0.18, "outermost_non-metals'_heights_beyond_those_cations_A": {"O": [1.42, 1.43, 1.5, 1.55, 1.57, 1.61]}, "contacts_from_the_film_to_the_electrode": [{"pair": "O–Ta", "per_nm2": 22.9, "shortest_and_mean_A": [2.11, 2.2]}, {"pair": "Hf–N", "per_nm2": 2.5, "shortest_and_mean_A": [2.11, 2.28]}, {"pair": "Hf–Ta", "per_nm2": 25.5, "shortest_and_mean_A": [2.92, 3.5]}], "Bader_charge_of_the_electrode's_nearer_half_e_per_nm2": 4.52, "outermost_non-metals'_mean_Bader_charges_e": {"O": -1.34}, "search": "PET-MAD relaxed 192 structures, and DFT tried 4. In J/m² over the chosen one they had 0.00, 0.14, 0.02, 0.00 in r²SCAN+rVV10, roughly, and -0.17, -0.15, -0.13, 0.00 on PET-MAD."}, "top": {"outermost_cations_to_the_electrode's_first_plane_A": 2.55, "that_plane's_buckling_A": 0.34, "outermost_non-metals'_heights_beyond_those_cations_A": {"O": [0.31, 0.32, 0.39, 0.42, 1.21, 1.22]}, "contacts_from_the_film_to_the_electrode": [{"pair": "O–Ta", "per_nm2": 12.7, "shortest_and_mean_A": [2.08, 2.17]}, {"pair": "Hf–Ta", "per_nm2": 29.3, "shortest_and_mean_A": [2.83, 3.3]}], "Bader_charge_of_the_electrode's_nearer_half_e_per_nm2": 1.31, "outermost_non-metals'_mean_Bader_charges_e": {"O": -1.33}, "search": "PET-MAD relaxed 192 structures, and DFT tried 4. In J/m² over the chosen one they had 0.39, 0.50, 0.39, 0.00 in r²SCAN+rVV10, roughly, and -0.18, -0.14, -0.13, 0.00 on PET-MAD."}}, "r²SCAN+rVV10_structure": {"formula": "O96Hf48Ta40N30", "cell_A": [[5.221, 0.0, 0.0], [0.0, 15.035, 0.0], [-1.815, -5.423, 31.076]], "only_these_atoms_are_printed": "those from 0.7 Å inside the outermost cations' planes to 3.7 Å outside", "atoms_x_y_z_A": "Ta 4.42 9.76 -2.96; Ta 1.90 8.30 -2.93; Ta 4.37 0.79 -2.91; Ta 4.42 3.73 -2.91; Ta 1.76 2.25 -2.90; Ta 1.79 14.35 -2.84; Ta 4.49 6.75 -2.84; Ta 1.76 11.40 -2.80; Ta 1.86 5.25 -2.80; Ta 4.36 12.83 -2.78; O 3.48 2.29 -1.61; O 0.91 0.77 -1.57; O 3.58 5.11 -1.55; N 3.65 8.38 -1.55; O 3.57 14.37 -1.50; O 0.99 3.65 -1.43; O 0.83 13.10 -1.42; Hf 5.00 9.82 -0.10; Hf 2.36 12.37 -0.05; Hf 5.06 4.96 -0.02; Hf 2.50 7.50 -0.01; Hf 5.03 14.86 0.04; Hf 2.34 2.44 0.13; O 3.35 10.80 0.68; Hf 2.73 4.80 17.45; Hf 0.09 2.65 17.49; Hf 0.08 12.47 17.55; Hf 2.69 9.90 17.55; Hf 0.22 7.63 17.59; Hf 2.82 14.69 17.62; O 4.60 10.57 17.85; O 1.99 11.79 17.86; O 1.83 6.48 17.93; O 3.97 1.23 17.96; O 1.23 1.33 18.75; O 1.01 4.20 18.76; Ta 4.60 10.34 19.92; Ta 1.92 11.96 19.95; Ta 4.44 4.39 19.99; Ta 4.41 1.26 20.01; Ta 1.76 5.93 20.03; Ta 1.85 2.85 20.13; Ta 4.48 13.44 20.17; Ta 1.84 8.84 20.18; Ta 4.43 7.37 20.23; Ta 1.81 14.93 20.26"}}, "notes_on_the_results": {"doubts": ["In this stack, the bottom electrode's plane 2, counted from the film, rearranged, with atoms 0.8 Å (rms) from its crystal's sites.", "In this stack, the top electrode's plane 1, counted from the film, slid over the next by 1.7 Å, out of its crystal's stacking."]}, "run_times": ["r²SCAN+rVV10 relaxation of the film's bulk crystal in VASP (12 atoms): 678 s on 32 vCPUs (AMD EPYC).", "r²SCAN+rVV10, PBEsol, LDA, RPBE, TASK band edges of the film's bulk crystal in VASP (12 atoms): 100 s on 32 vCPUs (AMD EPYC).", "HSE06 band edges of the film's bulk crystal in VASP (12 atoms): 1,671 s on 32 vCPUs (AMD EPYC).", "r²SCAN+rVV10 Berry phases and PBEsol optical permittivity of the film's bulk crystal in VASP (12 atoms): 1,045 s on 32 vCPUs (AMD EPYC).", "r²SCAN+rVV10 relaxation of an electrode's bulk crystal in VASP (8 atoms): 528 s on 16 vCPUs (AMD EPYC).", "search for an interface's structure with the learned potential PET-MAD, 2 runs (142 atoms): 573 to 667 s each on 32 vCPUs (AMD EPYC, Intel Xeon).", "first relaxation of a capacitor with the learned potential PET-MAD, 8 runs (178 to 214 atoms): 24 to 40 s each on 8 vCPUs (AMD EPYC).", "r²SCAN+rVV10 relaxation of a capacitor in VASP, with steps from PET-MAD, 9 runs (178 to 214 atoms): 1,902 to 5,549 s each on 32 vCPUs (AMD EPYC, Intel Xeon).", "r²SCAN+rVV10 single point of a capacitor in VASP, with Bader charges by critic2 (214 atoms): 1,519 s on 32 vCPUs (AMD EPYC).", "PBEsol, LDA, RPBE single points of a capacitor in VASP (214 atoms): 2,129 s on 32 vCPUs (AMD EPYC).", "PBEsol single point of a capacitor in VASP (214 atoms): 1,935 s on 32 vCPUs (AMD EPYC).", "r²SCAN+rVV10 single point of a capacitor with spin in VASP (214 atoms): 3,277 s on 32 vCPUs (Intel Xeon).", "TASK single point of a capacitor in VASP (214 atoms): 1,664 s on 32 vCPUs (AMD EPYC).", "r²SCAN+rVV10 band edges and Berry phase of a crystal that repeats the film's middle in VASP (12 atoms): 113 s on 32 vCPUs (AMD EPYC)."]}